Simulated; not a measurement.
{"formula": "CeNp3O8", "space_group": "Cmmm", "property": "magnetic ground state among collinear orders", "method": {"name": "r²SCAN", "program": "dft", "known_error": "On compounds of Ce, Yb and the actinides in our tests, it told rightly whether a magnet has a net moment or is an antiferromagnet in 29 of 41, and gave moments to 30 of 43 that have no magnetic order."}, "notes": ["The moments are spins alone, and a site's is that within a sphere whose radius is about 0.4 of its atom's shortest bond.", "A label such as Np1 counts that element's sites, in the structure's order.", "The values with spin–orbit coupling rest on a further run, with no atom moved and the spins started along c. All the others leave it out. A small change in an actinide's spin doesn't show that the coupling matters little.", "r²SCAN leaves the 4f electron of trivalent Ce at the Fermi level, which can make an insulator a metal. A partly filled 4f shell has several states in r²SCAN, and a calculation can end in one that is up to 0.1 eV per atom above the lowest.", "A partly filled 5f shell has several states in r²SCAN, and a calculation can end in one that is up to 0.1 eV per atom above the lowest, with another gap and another ranking of the magnetic orders.", "The moments on neptunium are the spins alone, without the orbital moment, which opposes the spin and is usually as large or larger. The real moments on neptunium, and their order, may be quite different, or they may vanish.", "r²SCAN puts the filled 5f levels of neptunium too high and the empty ones too low, so the real gap may be much wider than r²SCAN's, as it was by 1.5 to 2 eV in our tests of three dioxides.", "With spin–orbit coupling a gap in r²SCAN is usually too narrow, so it needn't be nearer the real one than the gap without."], "caution": "Some of these results are doubtful; see the notes after them.", "structure": {"cell": {"a": 7.675, "b": 10.856, "c": 3.841}, "sites": [["Ce", "2a", 0, 0, 0], ["Np", "2b", 0.5, 0, 0], ["Np", "4f", 0.25, 0.25, 0.5], ["O", "4j", 0, 0.1269, 0.5], ["O", "4j", 0, 0.3754, 0.5], ["O", "8p", 0.2476, 0.3742, 0]], "relaxed_in": "r²SCAN", "starting_structure": "a calculated one, made by putting other elements into a structure from the Materials Project or the Crystallography Open Database and relaxing it with the learned potential PET-OMat"}, "values": {"magnetic_order": "ferromagnetic", "kind_of_order_is_decided_in_this_method": true, "net_moment_μB_per_formula_unit": 9.0, "magnetisation_T": 0.66, "site_moments_μB": {"Ce": 0.18, "Np1": 2.66, "Np2": 2.64}, "with_spin_orbit": {"sizes_of_spin_moments_μB": {"Ce": 0.19, "Np": 2.51}, "net_spin_moment_μB_per_formula_unit": 8.59}, "without_it_on_the_same_k_points": {"sizes_of_spin_moments_μB": {"Ce": 0.18, "Np": 2.65}, "net_spin_moment_μB_per_formula_unit": 9.0}, "list_of_orders": [{"order": "parallel spins", "energy_meV_per_magnetic_atom": 0}, {"order": "spins opposed in 1/4 of the Np2–Np2 pairs at 3.84 Å, 1/4 of the Np1–Np2 pairs at 3.84 Å and half of the Np1–Np1 pairs at 3.84 Å", "energy_meV_per_magnetic_atom": 6.7}, {"order": "spins opposed in 1/4 of the Np2–Np2 pairs at 3.84 Å, 1/4 of the Np1–Np2 pairs at 3.84 Å and none of the Np1–Np1 pairs at 3.84 Å", "energy_meV_per_magnetic_atom": 6.8}, {"order": "spins opposed in all of the Np2–Np2 pairs at 3.84 Å, half of the Np1–Np2 pairs at 3.84 Å and all of the Np1–Np1 pairs at 3.84 Å", "energy_meV_per_magnetic_atom": 14.9}]}, "ground_state": {"method": "r²SCAN", "program": "dft", "energy_above_hull_meV_per_atom": 0}, "notes_on_the_results": {"notes": ["By their coarse meshes of k-points, the list's energies can be several meV off.", "This is the lowest state found from 12 collinear starts. The list's distances and energies, per Np, are from rougher runs with fewer k-points, on the structure relaxed from parallel spins. With the full k-points, and relaxed only where that promised a gain, the best other state (spins opposed in 1/4 of the Np2–Np2 pairs at 3.84 Å, 1/4 of Np1–Np2 at 3.84 Å and none of Np1–Np1 at 3.84 Å) lies 6.7 meV per Np higher. The list leaves out further states, from +8.6 up."]}}